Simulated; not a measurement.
{"formula": "Rb3(B12H12)Cl", "space_group": "R-3m", "property": "band gap", "method": {"name": "HSE06, without phonons or spin–orbit coupling, but for the values that name the coupling", "program": "dft"}, "notes": ["Coordinates of k are in the reciprocal axes of the conventional cell."], "values": {"band_gap_eV": 6.41, "gap_type": "indirect", "valence_top_at": "zone-boundary point k = (0.5, 0, 0.5)", "conduction_bottom_at": "Γ", "least_direct_gap_eV": 6.46, "least_direct_gap_at": "Γ", "band_gap_with_spin_orbit_eV": 6.4}, "structure": {"cell": {"a": 10.07, "c": 11.329}, "sites": [["Rb", "9d", 0.5, 0, 0.5], ["B", "18h", 0.0586, 0.9414, 0.3817], ["B", "18h", 0.095, 0.905, 0.5282], ["H", "18h", 0.1, 0.9, 0.2979], ["H", "18h", 0.1623, 0.8377, 0.5498], ["Cl", "3a", 0, 0, 0]], "relaxed_in": "r²SCAN", "starting_structure": "a calculated one from the Materials Project"}, "ground_state": {"method": "r²SCAN", "program": "dft", "energy_above_hull_meV_per_atom": 0, "band_gap_eV": 5.65, "magnetic_order": "none"}, "notes_on_the_results": {"notes": ["The gap with spin–orbit coupling is HSE06's, less the 0.01 eV that the coupling takes from the gap in r²SCAN on this structure."], "on_the_method": {"known_error": "In our tests on 19 halides to which it gave over 6 eV, HSE06 was 2 eV narrower than the measured gap on average."}}, "run_times": {"this_property": ["HSE06 single point with band energies (28 atoms, 3×3×3 k-mesh, bands at 4 k-points): 26 s on 16 vCPUs (AMD EPYC).", "r²SCAN+SOC single point with band energies (28 atoms, 32 k-points, with a search for the band edges over many further k-points): 9 s on 16 vCPUs (AMD EPYC).", "Together these used 9.3 vCPU-minutes.", "Of these, the runs added for a study of the band edges with spin–orbit coupling (methods run: r²SCAN+SOC) used 2.4 vCPU-minutes.", "A calculation may also rest on runs that weren't added for it."]}}